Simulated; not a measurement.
{"material": "amorphous SiO₂/largely crystalline HfO₂ with an oxide layer of Sc, at 10.9×10¹⁴ cations/cm²", "family": "thinner and thicker dipole layers between amorphous silica and largely crystalline hafnia", "design": {"dopant": "Sc", "codopant": null, "share": 50, "cations": 12}, "added_cations_1e14_per_cm2": {"Sc": 10.88}, "method": "Learned potentials made this structure. NEP89 quenched the two films, and PET-MAD relaxed them, and then, with every mass set to 25 u, melted the middle of the stack at 5000 K, held it at 3200 K for 4.5 ps, cooled it to 1400 K in 9 ps and then to 100 K, and relaxed it. r²SCAN at 500 eV (PAW, Γ point, dipole correction) then relaxed it for up to 12 steps, towards 0.12 eV/Å. Atoms tagged 0 stayed where the potentials put them, and those tagged 2 moved as one body. The undoped stacks' and crystalline oxides' values were calculated beforehand in the DFT code, with the same PAW files. A threshold shift is the vacuum step of a blank, which is the same stack with a layer of HfO₂, less this stack's. The blank's layer has as many cations as this one. What HSE06 adds to the blank is taken from a blank with eight. No cell was tested for whether bonds still join the silica to the hafnia.", "check_against_measurements": "At this dose the method failed its check. With La, Al and Y, mean shifts from the blank were 0.37 V off, where predicting no shift gives 0.29, though the three came out in the measured order. From the stack with no layer, which wasn't the check's zero, they were 0.20 V off. The measured values were interpolated or scaled from other doses, and the other elements and quantities are unchecked at this one. Measured with Sc alone, in other stacks: −0.05 V for a whole film of its oxide, with fixed charge taken out (Adachi et al., ECS Transactions 11(4), 157, 2007).", "limits": "There is no silicon channel, gate metal or fixed charge, and the layer was put at the interface by hand. The potentials have no explicit long-range electrostatics. PET-MAD's energies favour large dipoles more than r²SCAN's do, so it probably exaggerates differences between layers. The slab's free faces can set its gap. The melt's height is fixed by an assumed volume for each oxide, which the added thickness mostly repeats.", "note": "This is one small glass. Its step scatters from glass to glass by 0.6 to 1.2 V, depending on the layer, so only the mean of many is a prediction. A state's shares are as the DFT code divides it among the atoms, and another division would give other shares.", "zero_of_the_shifts": "The blank only adds HfO₂ to HfO₂, which should shift nothing, yet its vacuum step lies 0.41 ± 0.05 V from that of the stack with no layer, for an unknown cause. So the zero of these shifts is unsure by about that much, and those from the blank were mostly more negative than the measured ones. This layer's mean shift is negative from the blank and positive from the stack with no layer, so the calculation doesn't show which way it moves a threshold.", "threshold_shift_of_all_cells_V": {"mean": -0.152, "standard_error": 0.078, "cells": 127, "mean_from_the_stack_with_no_layer": 0.263}, "r2SCAN": {"vacuum_step_hafnia_less_silica_eV": -1.115, "slab_gap_eV": 3.325, "highest_filled_state_shares": {"O": 0.93, "Si": 0.07, "Hf": 0.0, "Sc": 0.01}, "lowest_empty_state_shares": {"O": 0.45, "Si": 0.02, "Hf": 0.19, "Sc": 0.34}, "threshold_shift_V": -0.695, "largest_force_left_eV_per_angstrom": 0.105, "dopants": {"Sc": {"effective_coordination_number": 5.08, "oxygen_bond_angstrom": 2.086, "share_of_its_oxygens_on_Si": 0.29, "share_of_its_oxygens_on_Hf": 0.71}}, "Si_O_Si_bridges": 41, "oxygens_on_one_Si": 13, "O_O_bonds": 0}, "structure_from_the_learned_potentials": {"cell_angstrom": [10.5, 10.5, 30.0], "elements": "O Si Si Si O O O Si O O O Si Si O Si O Si Si Si O Si O O Si O O O Si Si O O O O O Si O O Si O O Si O O O O Si O O Si O O O O Si O Si O O O Si Si O O Si O O O O O O O O Hf O O Hf O O O O Hf O O Hf Hf O Hf O O O Hf O Hf O O O O O Hf O Hf O O O Hf O O Hf O O Hf Hf O O Hf O O O O Hf Hf O O O O Hf O Hf O O Hf O O O Hf O O O Hf O Hf O O Hf Sc O O O O O Sc O Sc Sc Sc Sc Sc Sc Sc O O Sc Sc O O O O O Sc O O O O O", "tags": "111000111110010001101110010110011100010110000011001010110000011100100001212122111212211222111112212121112212111121222211221111222212112222221121111111111111111111111111111111", "positions_angstrom": [[2.05, 5.297, 16.79], [4.121, 4.435, 11.604], [6.649, 6.987, 9.409], [1.159, 3.825, 6.233], [6.919, 7.622, 6.249], [6.469, 1.469, 6.47], [10.002, 4.517, 10.307], [9.836, 4.996, 11.837], [10.434, 6.981, 14.584], [7.956, 0.325, 11.287], [4.396, 9.41, 11.359], [8.874, 3.632, 6.558], [10.361, 4.846, 8.734], [3.394, 3.295, 12.442], [3.841, 4.795, 6.037], [1.033, 4.197, 7.82], [7.846, 0.888, 7.148], [7.153, 1.213, 10.171], [4.201, 0.052, 10.257], [4.77, 3.497, 5.638], [7.054, 4.337, 11.006], [1.531, 3.016, 10.138], [10.035, 6.6, 11.964], [8.081, 8.376, 7.133], [1.217, 0.791, 8.47], [10.437, 4.293, 13.183], [1.856, 8.238, 7.651], [3.035, 6.799, 13.068], [1.269, 1.521, 9.987], [8.982, 2.022, 6.852], [10.392, 9.069, 9.102], [5.729, 4.543, 11.931], [6.106, 7.61, 10.814], [6.548, 9.045, 13.064], [2.26, 1.358, 7.367], [3.602, 4.779, 7.636], [3.718, 9.927, 8.86], [1.061, 1.652, 14.679], [2.317, 4.683, 5.444], [7.262, 2.826, 10.433], [3.173, 1.701, 12.57], [7.567, 8.204, 8.692], [1.594, 2.268, 6.218], [10.159, 4.002, 5.607], [4.715, 6.122, 5.715], [6.066, 3.047, 6.521], [3.359, 5.847, 11.78], [5.559, 0.897, 10.13], [0.318, 7.854, 8.126], [0.245, 6.421, 8.9], [0.261, 0.712, 10.912], [8.157, 9.908, 6.591], [1.742, 1.393, 13.218], [4.162, 3.597, 8.578], [9.906, 1.561, 14.406], [5.432, 8.416, 12.045], [7.372, 3.883, 5.997], [3.384, 2.216, 8.179], [7.768, 0.681, 8.733], [3.17, 9.232, 7.484], [5.41, 7.195, 6.725], [4.175, 4.04, 10.069], [7.245, 5.548, 9.924], [0.127, 7.648, 13.101], [5.585, 6.609, 8.24], [2.811, 0.039, 6.591], [3.034, 0.997, 10.978], [9.612, 7.793, 7.005], [8.996, 4.578, 7.881], [4.389, 8.449, 6.793], [5.712, 3.369, 8.093], [4.506, 7.63, 13.175], [4.193, 10.475, 24.127], [9.627, 1.89, 17.477], [5.666, 10.476, 22.742], [0.498, 1.716, 19.104], [2.901, 8.733, 24.499], [8.186, 6.975, 22.548], [7.118, 3.162, 18.801], [7.243, 1.716, 13.745], [5.692, 1.631, 18.398], [8.189, 3.476, 22.549], [4.914, 7.056, 18.907], [4.193, 3.476, 24.13], [6.778, 5.229, 23.033], [1.659, 8.78, 20.706], [0.748, 5.288, 18.452], [5.661, 6.977, 22.74], [0.094, 1.725, 24.55], [0.094, 8.727, 24.552], [2.912, 10.307, 20.417], [4.657, 3.05, 19.4], [8.259, 3.401, 20.487], [7.029, 1.651, 20.852], [2.478, 8.608, 17.101], [2.94, 10.477, 22.541], [5.341, 8.725, 24.555], [2.136, 6.81, 18.837], [9.445, 3.476, 24.13], [4.242, 5.228, 20.59], [1.527, 5.23, 23.028], [9.729, 10.216, 19.049], [9.581, 4.119, 19.105], [1.637, 0.602, 15.747], [1.531, 1.728, 23.026], [0.409, 6.979, 22.737], [10.148, 6.995, 18.24], [6.781, 1.726, 23.035], [9.612, 1.789, 20.568], [1.934, 1.664, 20.821], [5.602, 1.667, 15.035], [8.613, 0.146, 17.134], [5.665, 3.477, 22.743], [7.095, 8.951, 20.842], [1.53, 8.728, 23.025], [0.414, 10.478, 22.736], [0.092, 5.227, 24.552], [5.339, 5.227, 24.556], [1.658, 5.235, 20.803], [3.219, 6.931, 20.49], [9.443, 6.977, 24.129], [8.191, 10.47, 22.549], [1.688, 3.335, 18.697], [4.391, 1.146, 13.452], [4.261, 1.832, 16.909], [8.276, 0.067, 20.46], [2.938, 3.478, 22.545], [9.448, 10.474, 24.129], [8.152, 5.229, 24.503], [8.154, 1.728, 24.504], [8.452, 3.714, 17.233], [2.898, 5.232, 24.499], [4.22, 8.732, 20.797], [5.006, 3.586, 15.13], [6.779, 8.726, 23.033], [2.934, 6.986, 22.543], [0.413, 3.479, 22.737], [2.902, 1.729, 24.498], [4.19, 6.978, 24.128], [5.342, 1.726, 24.555], [5.683, 4.926, 19.18], [7.145, 10.44, 18.604], [8.152, 8.726, 24.506], [6.065, 8.576, 15.048], [8.28, 10.492, 13.502], [4.934, 7.137, 15.848], [7.202, 5.34, 17.608], [2.697, 5.905, 14.338], [4.61, 4.932, 17.348], [10.018, 4.976, 16.614], [0.969, 5.073, 14.989], [4.99, 10.129, 15.762], [9.65, 9.705, 10.732], [8.67, 3.159, 13.844], [3.112, 10.449, 16.849], [2.917, 3.621, 20.457], [5.676, 8.846, 19.487], [9.282, 7.115, 16.341], [0.731, 8.709, 18.338], [6.997, 4.986, 20.774], [4.492, 0.044, 19.002], [3.454, 6.818, 17.188], [3.39, 3.63, 16.402], [6.995, 1.764, 16.694], [7.693, 9.941, 15.342], [8.247, 4.504, 12.142], [7.836, 4.088, 15.32], [7.456, 7.152, 15.503], [6.135, 5.414, 15.912], [1.807, 0.202, 18.646], [1.591, 3.128, 15.221], [9.797, 9.035, 12.778], [1.747, 7.783, 12.778], [9.796, 9.06, 16.753]]}, "structure_after_r2SCAN": {"cell_angstrom": [10.5, 10.5, 30.0], "elements": "O Si Si Si O O O Si O O O Si Si O Si O Si Si Si O Si O O Si O O O Si Si O O O O O Si O O Si O O Si O O O O Si O O Si O O O O Si O Si O O O Si Si O O Si O O O O O O O O Hf O O Hf O O O O Hf O O Hf Hf O Hf O O O Hf O Hf O O O O O Hf O Hf O O O Hf O O Hf O O Hf Hf O O Hf O O O O Hf Hf O O O O Hf O Hf O O Hf O O O Hf O O O Hf O Hf O O Hf Sc O O O O O Sc O Sc Sc Sc Sc Sc Sc Sc O O Sc Sc O O O O O Sc O O O O O", "tags": "111000111110010001101110010110011100010110000011001010110000011100100001212122111212211222111112212121112212111121222211221111222212112222221121111111111111111111111111111111", "positions_angstrom": [[1.931, 5.078, 16.682], [4.093, 4.413, 11.606], [6.645, 6.985, 9.391], [1.159, 3.825, 6.233], [6.919, 7.622, 6.249], [6.469, 1.469, 6.47], [9.967, 4.467, 10.271], [9.819, 4.95, 11.793], [10.391, 6.859, 14.476], [7.938, 0.308, 11.243], [4.297, 9.394, 11.332], [8.874, 3.632, 6.558], [10.361, 4.846, 8.734], [3.344, 3.262, 12.41], [3.841, 4.795, 6.037], [1.033, 4.197, 7.82], [7.846, 0.888, 7.148], [7.128, 1.208, 10.157], [4.17, 0.056, 10.244], [4.77, 3.497, 5.638], [7.022, 4.338, 10.981], [1.523, 3.035, 10.12], [10.046, 6.546, 11.886], [8.081, 8.376, 7.133], [1.217, 0.791, 8.47], [10.413, 4.198, 13.099], [1.856, 8.238, 7.651], [3.006, 6.788, 13.091], [1.273, 1.534, 9.977], [8.982, 2.022, 6.852], [10.392, 9.069, 9.102], [5.704, 4.53, 11.926], [6.013, 7.587, 10.751], [6.523, 9.02, 12.918], [2.26, 1.358, 7.367], [3.602, 4.779, 7.636], [3.718, 9.927, 8.86], [0.96, 1.536, 14.536], [2.317, 4.683, 5.444], [7.23, 2.822, 10.419], [3.094, 1.671, 12.483], [7.567, 8.204, 8.692], [1.594, 2.268, 6.218], [10.159, 4.002, 5.607], [4.715, 6.122, 5.715], [6.066, 3.047, 6.521], [3.326, 5.814, 11.821], [5.533, 0.892, 10.14], [0.318, 7.854, 8.126], [0.245, 6.421, 8.9], [0.203, 0.771, 10.873], [8.157, 9.908, 6.591], [1.659, 1.331, 13.08], [4.162, 3.597, 8.578], [9.815, 1.44, 14.256], [5.366, 8.409, 11.968], [7.372, 3.883, 5.997], [3.384, 2.216, 8.179], [7.768, 0.681, 8.733], [3.17, 9.232, 7.484], [5.41, 7.195, 6.725], [4.166, 4.044, 10.066], [7.238, 5.551, 9.913], [0.104, 7.59, 13.037], [5.585, 6.609, 8.24], [2.811, 0.039, 6.591], [2.964, 1.004, 10.881], [9.612, 7.793, 7.005], [8.996, 4.578, 7.881], [4.389, 8.449, 6.793], [5.712, 3.369, 8.093], [4.487, 7.624, 13.147], [4.058, 10.238, 23.823], [9.532, 1.718, 17.248], [5.53, 10.24, 22.438], [0.41, 1.473, 18.845], [2.765, 8.496, 24.195], [8.05, 6.738, 22.244], [7.004, 2.992, 18.537], [7.168, 1.603, 13.604], [5.629, 1.41, 18.182], [8.053, 3.239, 22.245], [4.82, 6.837, 18.698], [4.058, 3.239, 23.826], [6.642, 4.992, 22.73], [1.565, 8.566, 20.445], [0.668, 5.117, 18.361], [5.525, 6.74, 22.436], [-0.041, 1.488, 24.246], [-0.042, 8.49, 24.248], [2.818, 10.085, 20.141], [4.547, 2.839, 19.122], [8.139, 3.181, 20.208], [6.886, 1.401, 20.523], [2.353, 8.411, 16.768], [2.804, 10.24, 22.237], [5.206, 8.488, 24.251], [2.05, 6.715, 18.582], [9.31, 3.239, 23.826], [4.096, 4.994, 20.323], [1.391, 4.993, 22.724], [9.671, 10.017, 18.804], [9.472, 3.95, 18.894], [1.518, 0.449, 15.566], [1.395, 1.491, 22.723], [0.274, 6.742, 22.433], [10.044, 6.78, 18.069], [6.645, 1.489, 22.731], [9.486, 1.577, 20.29], [1.812, 1.433, 20.541], [5.518, 1.539, 14.876], [8.553, -0.049, 16.915], [5.53, 3.24, 22.439], [7.0, 8.712, 20.554], [1.394, 8.492, 22.722], [0.279, 10.241, 22.432], [-0.044, 4.99, 24.249], [5.203, 4.99, 24.252], [1.493, 4.99, 20.418], [3.167, 6.751, 20.2], [9.308, 6.74, 23.826], [8.056, 10.233, 22.245], [1.608, 3.079, 18.405], [4.312, 1.04, 13.288], [4.177, 1.618, 16.705], [8.18, -0.167, 20.183], [2.802, 3.242, 22.242], [9.312, 10.237, 23.825], [8.016, 4.992, 24.199], [8.019, 1.492, 24.2], [8.376, 3.562, 17.02], [2.762, 4.995, 24.195], [4.136, 8.533, 20.536], [4.886, 3.423, 14.988], [6.643, 8.49, 22.729], [2.798, 6.749, 22.24], [0.277, 3.242, 22.433], [2.766, 1.492, 24.194], [4.055, 6.741, 23.824], [5.206, 1.489, 24.252], [5.573, 4.742, 18.935], [7.073, 10.196, 18.343], [8.016, 8.489, 24.202], [6.01, 8.419, 14.866], [8.218, 10.395, 13.393], [4.924, 7.018, 15.757], [7.124, 5.192, 17.396], [2.691, 5.944, 14.404], [4.498, 4.774, 17.13], [9.908, 4.808, 16.386], [0.901, 4.95, 14.893], [4.911, 9.961, 15.551], [9.652, 9.728, 10.703], [8.59, 3.035, 13.674], [3.035, 10.241, 16.593], [2.82, 3.368, 20.15], [5.588, 8.634, 19.202], [9.152, 6.891, 16.175], [0.667, 8.478, 18.081], [6.879, 4.768, 20.52], [4.407, -0.173, 18.747], [3.302, 6.62, 16.864], [3.259, 3.404, 16.333], [6.904, 1.55, 16.495], [7.628, 9.765, 15.184], [8.218, 4.504, 12.099], [7.715, 3.911, 15.133], [7.387, 6.944, 15.224], [6.032, 5.247, 15.707], [1.734, -0.036, 18.38], [1.508, 2.991, 15.093], [9.783, 8.974, 12.704], [1.729, 7.758, 12.759], [9.697, 8.834, 16.55]]}, "run_times": ["melt and quench of 2 cells with the learned potential PET-MAD, 64 runs (174 atoms): 2,165 to 7,647 s each on 4 vCPUs (AMD EPYC, Intel Xeon).", "r²SCAN relaxation, 128 runs (174 atoms): 92 to 1,336 s each on 16 vCPUs (AMD EPYC, Intel Xeon).", "HSE06 single point, 4 runs (174 atoms): 486 to 856 s each on 16 vCPUs (AMD EPYC, Intel Xeon)."]}